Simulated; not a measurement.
{"formula": "LaAgAuIn", "space_group": "F-43m", "property": "orbital make-up of the electronic states", "method": {"name": "r²SCAN, with Löwdin's projections of the states", "program": "our DFT code", "known_error": "In our tests on 61 crystals, our DFT code and VASP agreed within 0.05 eV on a centre and 1 point on a share nine times in ten, but another choice of orbitals often changes a share by 10 to 60% of itself, and typically moves a centre by 0.1 eV, or by 0.3 for an early metal's d and 0.7 for a metal's p."}, "notes": ["Our DFT code projects the states on free atoms' orbitals, made orthogonal by Löwdin's method, and our own script averages over energy, so counts and shares are approximate.", "A shell's centre is the mean energy of the middle 80% of its filled states, over all its element's atoms, and its marks are the means around their 10% and 90% points. Its count includes its share of the bonds, so a formally empty shell has one too.", "Energies are from the Fermi level, and states are counted down to −12 eV, or −17 for La 5d, In 5s and In 5p. A shell may have gaps between its marks, so its centre is a mean and needn't be a level. Weight in a distant band can pull a mark far out, and the centre too.", "Densities of states are of both spins, and are converged to about 5%, except beside narrow peaks and in dips. Those at the Fermi level are averaged over about 0.1 eV, so beside a steep edge they take in its tail.", "The rest of the states lies in shells that aren't named, such as most elements' outer s, or in no orbital, as between the atoms. Most metals' empty p shells aren't projected on, so their neighbours' counts and shares take in part of that weight.", "The d shell of La is wide enough to take in part of the neighbours' states, so its weight in the filled states and at the Fermi level can be too high.", "The f shell of La is empty in the free atom, so its count is mixed in from other states, and its weight in the filled states and at the Fermi level depends much on the projection.", "These states are calculated without spin–orbit coupling, which would split Au 5d and In 5p."], "structure": {"cell": {"a": 7.192}, "sites": [["La", "4a", 0, 0, 0], ["Ag", "4c", 0.25, 0.25, 0.25], ["Au", "4d", 0.75, 0.75, 0.75], ["In", "4b", 0.5, 0.5, 0.5]], "relaxed_in": "r²SCAN", "starting_structure": "a calculated one from the Open Quantum Materials Database"}, "values": {"filled_shells": {"La 5d": {"electrons_per_atom": 2.4, "centre_eV": -2.47, "lower_mark_eV": -5.8, "upper_mark_eV": -0.3}, "La 4f": {"electrons_per_atom": 0.2, "centre_eV": -2.48, "lower_mark_eV": -5.2, "upper_mark_eV": -0.3}, "Ag 4d": {"electrons_per_atom": 9.7, "centre_eV": -4.97, "lower_mark_eV": -5.5, "upper_mark_eV": -4.1}, "Au 5d": {"electrons_per_atom": 9.6, "centre_eV": -4.51, "lower_mark_eV": -5.2, "upper_mark_eV": -3.7}, "In 5s": {"electrons_per_atom": 1.3, "centre_eV": -5.44, "lower_mark_eV": -7.0, "upper_mark_eV": -1.9}, "In 5p": {"electrons_per_atom": 2.3, "centre_eV": -2.19, "lower_mark_eV": -5.2, "upper_mark_eV": -0.3}}, "states_at_the_fermi_level_per_eV_per_atom": 0.37, "mean_states_per_eV_per_atom_in_ranges_from_the_fermi_level": {"−1.5 to 0 eV": 0.48, "−0.3 to 0 eV": 0.53, "0 to 0.3 eV": 0.29, "0 to 1.5 eV": 0.37}, "shares_at_the_fermi_level_percent": {"La 5d": 43, "In 5p": 34, "Au 5d": 4, "La 4f": 4, "Ag 4d": 3, "In 5s": 1, "the rest": 11}, "states_at_the_fermi_level_per_eV_per_atom_of_its_element": {"La 5d": 0.63, "La 4f": 0.056, "Ag 4d": 0.047, "Au 5d": 0.065, "In 5s": 0.016, "In 5p": 0.49}}, "ground_state": {"method": "r²SCAN", "program": "our DFT code", "energy_above_hull_meV_per_atom": 61, "magnetic_order": "none"}, "notes_on_the_results": {"notes": ["Within 1.5 eV of the Fermi level the density of states, per eV and atom and averaged over about 0.1 eV, is highest (0.93) at −0.40 eV. It stays above half of that from −0.68 to −0.12 eV. Within 1.5 eV of the Fermi level it is lowest (0.24) at +0.35 eV."]}, "run_times": {"this_property": ["Our DFT code, r²SCAN single point with density of states (4 atoms, 9×9×9 k-mesh, 16×16×16 k-mesh for the density of states): 28 s on 4 vCPUs (Intel Xeon)."]}}